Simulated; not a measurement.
{"formula": "MgB2O4", "space_group": "C2/c", "property": "refractive index and optical absorption", "method": {"name": "r²SCAN by independent particles, moved to HSE06's gap, without excitons, local fields, phonons or spin–orbit coupling", "program": "dft", "known_error": "In our tests on 54 crystals with direct gaps over 1.2 eV, it missed the refractive index measured below the gap by 3% on average, while Abbe numbers were about a quarter too high, and absorption near the edge was often only half the measured."}, "notes": ["The onsets share the error of HSE06's gap. In our tests on 19 crystals other than halides to which it gave over 6 eV, HSE06 missed the measured gap, mostly an edge of absorption, by 0.65 eV on average, and was usually too narrow.", "The remaining notes are on the crystal's structure and ground state.", "The gap in r²SCAN is typically 20 to 30% too narrow, by our tests."], "structure": {"cell": {"a": 9.274, "b": 5.597, "c": 4.439, "beta": 108.08}, "sites": [["Mg", "4e", 0, 0.1691, 0.25], ["B", "8f", 0.188, 0.392, 0.879], ["O", "8f", 0.1394, 0.4131, 0.538], ["O", "8f", 0.143, 0.151, 0.9774]], "relaxed_in": "r²SCAN", "starting_structure": "a calculated one from the Open Quantum Materials Database"}, "values": {"refractive_index_at_long_wavelengths": 1.66, "electronic_permittivity": 2.77, "refractive_index_at_589_nm": 1.67, "refractive_index_at_589_nm_by_polarisation": {"at 16° from a": 1.66, "at 34° from c": 1.68, "along b": 1.68}, "birefringence_at_long_wavelengths": 0.025, "birefringence_at_589_nm": 0.026, "abbe_number": 110, "onset_of_direct_absorption_at_1_per_μm_eV": 9.05, "onset_above_band_gap_eV": 0.31, "onset_of_direct_absorption_at_10_per_μm_eV": 9.84, "direct_absorption_at_589_nm_per_μm": 0, "efficiency_of_an_ideal_solar_cell_0.5_μm_thick_by_direct_absorption_percent": 0.0}, "measured": ["Measured on Mg(BO2)2 (phase not stated): refractive index 1.66 (at 589 nm, greatest principal value).", "Measured on Mg(BO2)2 (phase not stated): refractive index 1.605 (at 589 nm, least principal value)."], "ground_state": {"method": "r²SCAN", "program": "dft", "energy_above_hull_meV_per_atom": 34, "magnetic_order": "none"}, "notes_on_the_results": {"notes": ["Every transition is moved up by 1.10 eV, which makes the least direct gap 8.99 eV, as in HSE06. The band gap in HSE06 is 8.75 eV, and without phonons nothing is absorbed between the two.", "The transition across r²SCAN's least direct gap, at Γ, is allowed: its Kane energy 2|p|²/m is 1.22 eV, as a mean over polarisations. Another strong transition lies only 0.08 eV higher, and isn't counted.", "Some polarisation reaches 1 per μm at 9.01 eV, and at 9.57 eV all of them do, a spread of 0.55 eV. The first polarisation lies along b and the last along c, 90° apart."]}, "run_times": {"this_property": ["HSE06 single point with band energies (14 atoms, 60 k-points, bands at 3 k-points): 10 s on 16 vCPUs (Intel Xeon 6975P-C).", "r²SCAN single point with independent-particle optics, 2 runs (14 atoms, 144 k-points): 8 s (1 k-point for the optics, 26 empty bands) and 2.1 min (36 empty bands) on 4 vCPUs (AMD EPYC).", "Together these used 12 vCPU-minutes."]}}